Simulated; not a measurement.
{"formula": "TlH2PO4", "space_group": "P2_1/c", "property": "electric field gradients and quadrupole couplings", "method": {"name": "r²SCAN", "program": "dft", "known_error": "In our tests on 74 crystals, 83 quadrupole couplings of various elements lay typically 10% from the measured ones, and within 25% four times in five, though small ones can be far off."}, "notes": ["The gradients are for atoms at rest. Vzz is the tensor's principal value of largest size. A coupling is the size of eQVzz/h, for the isotope's tabulated quadrupole moment Q (Stone, IAEA, INDC(NDS)-0833, 2021). A site's number counts its element's sites in the structure's order.", "Spin–orbit coupling is left out, which can move the gradients at and beside Tl. In our tests it moved some heavy elements' by next to nothing, and Bi's in Bi₂Se₃ by over half.", "We haven't compared a gradient at Tl with measurement, so the known error doesn't cover it.", "Our tests had no ²H. Where water or a CH₃, NH₃ or NH₄ group turns, a measured coupling is an average, and can be far smaller.", "The remaining notes are on the crystal's structure and ground state.", "The gap in r²SCAN is typically 20 to 30% too narrow, by our tests.", "With spin–orbit coupling a gap in r²SCAN is usually too narrow, so it needn't be nearer the real one than the gap without."], "caution": "The crystal's structure or ground state is in some doubt; see the notes after the results.", "structure": {"cell": {"a": 6.49, "b": 4.51, "c": 14.058, "beta": 92.95}, "sites": [["Tl", "4e", 0.231, 0.0166, 0.3712], ["H", "2a", 0, 0, 0], ["H", "2b", 0.5, 0, 0], ["H", "4e", 0.2634, 0.5264, 0.1827], ["P", "4e", 0.2642, 0.5155, 0.6207], ["O", "4e", 0.1182, 0.6589, 0.5438], ["O", "4e", 0.162, 0.2275, 0.1761], ["O", "4e", 0.3341, 0.7287, 0.192], ["O", "4e", 0.4599, 0.102, 0.0755]], "relaxed_in": "r²SCAN", "starting_structure": "a calculated one from the Materials Project"}, "values": {"sites": {"Tl": {"Vzz_1e21_V_per_m2": 5.17, "asymmetry": 0.43}, "H1": {"Vzz_1e21_V_per_m2": 0.49, "asymmetry": 0.49, "isotope": "2H", "quadrupole_coupling_size_MHz": 0.034, "highest_NQR_line_MHz": 0.03}, "H2": {"Vzz_1e21_V_per_m2": 0.49, "asymmetry": 0.55, "isotope": "2H", "quadrupole_coupling_size_MHz": 0.034, "highest_NQR_line_MHz": 0.03}, "H3": {"Vzz_1e21_V_per_m2": 2.01, "asymmetry": 0.1, "isotope": "2H", "quadrupole_coupling_size_MHz": 0.139, "highest_NQR_line_MHz": 0.108}, "P": {"Vzz_1e21_V_per_m2": -2.47, "asymmetry": 0.79}, "O1": {"Vzz_1e21_V_per_m2": 9.03, "asymmetry": 0.5, "Vzz_axis": "at 47° to the line to its nearest atom, an H", "isotope": "17O", "quadrupole_coupling_size_MHz": 5.59, "highest_NQR_line_MHz": 1.6}, "O2": {"Vzz_1e21_V_per_m2": 8.02, "asymmetry": 0.14, "Vzz_axis": "towards a neighbouring P", "isotope": "17O", "quadrupole_coupling_size_MHz": 4.96, "highest_NQR_line_MHz": 1.48}, "O3": {"Vzz_1e21_V_per_m2": 11.1, "asymmetry": 0.66, "Vzz_axis": "at 35° to the line to its nearest atom, an H", "isotope": "17O", "quadrupole_coupling_size_MHz": 6.87, "highest_NQR_line_MHz": 1.92}, "O4": {"Vzz_1e21_V_per_m2": 9.13, "asymmetry": 0.54, "Vzz_axis": "at 48° to the line to its nearest atom, an H", "isotope": "17O", "quadrupole_coupling_size_MHz": 5.65, "highest_NQR_line_MHz": 1.61}}}, "ground_state": {"method": "r²SCAN", "program": "dft", "energy_above_hull_meV_per_atom": 6, "magnetic_order": "none"}, "notes_on_the_results": {"notes": ["By Löwdin's projections, O1's p orbital along the axis of Vzz holds 1.52 electrons, and the two across it 1.77 each on average; O3's p orbital along the axis of Vzz holds 1.48 electrons, and the two across it 1.79 each on average; O4's p orbital along the axis of Vzz holds 1.52 electrons, and the two across it 1.77 each on average. These counts move charge from anions to cations, so they compare only between sites with like neighbours, and to about 0.03 electron. In our tests such counts followed large changes of a gradient, but not always those of about 10%.", "The remaining notes are on the crystal's structure and ground state.", "The crystal lies 6 meV per atom above another structure of this formula, a measured one (COD 2103432) in space group P-1."]}, "run_times": {"this_property": ["r²SCAN single point with electric field gradients (32 atoms, 100 k-points): 11 s on 16 vCPUs (AMD EPYC).", "r²SCAN single point (32 atoms, 100 k-points): 17 s on 16 vCPUs (AMD EPYC).", "Together these used 7.5 vCPU-minutes."]}}